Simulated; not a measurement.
{"formula": "MnP2O6", "space_group": "C2/c", "property": "phonon spectrum", "method": {"name": "harmonic phonons by finite displacements in r²SCAN+U", "program": "The DFT code for the forces and phonopy 4.13 for the interpolation, with our own scripts for the force constants and sums", "known_error": "In our tests of r²SCAN on magnetic insulators, mostly with a U, the highest optical frequency at Γ, without any longitudinal shift, was typically 1% from the measured one and at worst 35% (17 crystals), and the entropy, which lacks the spins' part, up to 22% too low (4)."}, "notes": ["The force constants are from frozen waves at 8 distinct wavevectors, on a superlattice that is at least 14 Å across.", "Its magnetic state has less symmetry than its space group, as has any distortion that comes with it, which can split modes, and where it makes two kinds of one named point, the softer is listed.", "The LO–TO splitting is from Born charges and ε∞ found by perturbation theory with PBEsol+U, on the crystal as relaxed in PBEsol+U, with a U of 3.9 eV on Mn, so the longitudinal modes and the highest frequency are less sure than the rest.", "The optical frequencies at Γ are without the shift of the longitudinal modes.", "The sums over the modes are given whether or not the crystal survives to each temperature, and leave out anharmonicity, thermal expansion and the spins' part.", "The forces are those of its calculated ferrimagnetic order at 0 K.", "An instability between the calculated wavevectors could be missed, as could a weak one to a uniform strain.", "The Debye temperature is that of a Debye spectrum with the same mean frequency, and can lie far from the usual one, which rests on the sound waves.", "The dispersion's lines are in the reciprocal axes of the conventional cell, and run from Γ up to the wave that doubles the primitive cell. A point with * is interpolated, which is least sure for the lowest branches, and can make a real mode imaginary. At ζ = 0 the longitudinal modes have their shift for that direction. The moments make some equivalent directions unlike. Each line is only one of those, and its indices don't say which. Only the lowest and the highest modes are listed, and … stands for the rest.", "Wavevectors q are in the reciprocal axes of the conventional cell.", "The remaining notes are on the crystal's structure and ground state.", "In our tests on oxides of divalent Mn or Ni, the gap in r²SCAN with a U was mostly too narrow, by up to 1.8 eV.", "r²SCAN+U can choose the wrong magnetic order, or give one to a crystal that really has none."], "caution": "The crystal's structure or ground state is in some doubt; see the notes after the results.", "values": {"has_imaginary_modes": false, "highest_frequency_cm-1": 1364, "optical_frequencies_at_gamma_cm-1": [52, 62, 76, 80, 80, 94, 112, 114, 117, 120, 136, 136, 140, 144, 153, 157, 162, 173, 177, 177, 183, 192, 193, 195, 198, 204, 211, 214, 223, 229, 234, 243, 249, 265, 267, 278, 285, 306, 312, 317, 320, 321, 325, 330, 333, 358, 360, 372, 376, 385, 392, 393, 399, 424, 434, 443, 445, 452, 453, 488, 494, 497, 509, 514, 524, 532, 553, 557, 561, 567, 575, 585, 593, 650, 667, 699, 700, 724, 727, 776, 800, 907, 907, 995, 1011, 1013, 1020, 1040, 1047, 1061, 1070, 1088, 1102, 1103, 1104, 1130, 1149, 1265, 1267, 1268, 1271, 1277, 1293, 1312, 1322], "highest_longitudinal_frequency_at_gamma_cm-1": 1352, "frequencies_at_zone_boundary_cm-1": {"q = (1, 0, 0)": [28, 65, 68, 84, 85, 86, 88, 89, 94, 97, 113, 113, 122, 134, 136, 139, 146, 152, 159, 162, 169, 169, 182, 186, 189, 190, 196, 204, 210, 213, 215, 223, 231, 233, 238, 256, 265, 271, 273, 278, 303, 317, 318, 322, 323, 327, 330, 349, 353, 359, 376, 384, 385, 387, 390, 400, 428, 431, 441, 444, 446, 447, 487, 490, 498, 513, 517, 536, 536, 546, 555, 560, 570, 579, 587, 593, 658, 666, 697, 705, 722, 745, 772, 793, 907, 907, 988, 1006, 1029, 1038, 1052, 1061, 1067, 1098, 1102, 1104, 1108, 1117, 1118, 1145, 1259, 1260, 1275, 1277, 1277, 1287, 1300, 1364], "q = (0, 0, 1/2)": [49, 50, 57, 57, 65, 66, 88, 88, 96, 96, 107, 107, 129, 130, 140, 141, 146, 146, 154, 154, 171, 171, 184, 184, 190, 191, 199, 199, 218, 219, 228, 228, 228, 230, 242, 243, 267, 267, 279, 279, 310, 310, 321, 321, 326, 326, 332, 333, 354, 354, 378, 379, 390, 390, 396, 396, 430, 430, 443, 443, 452, 452, 502, 502, 508, 508, 513, 513, 553, 553, 559, 559, 571, 571, 590, 590, 660, 660, 704, 705, 726, 726, 788, 788, 907, 907, 1015, 1015, 1022, 1022, 1047, 1047, 1067, 1067, 1099, 1099, 1104, 1104, 1141, 1141, 1265, 1265, 1273, 1273, 1297, 1297, 1332, 1332], "q = (1/2, 1/2, 1/2)": [51, 54, 63, 66, 76, 79, 80, 86, 98, 99, 102, 121, 122, 130, 133, 138, 142, 154, 158, 163, 173, 175, 184, 185, 187, 194, 199, 204, 208, 214, 214, 220, 220, 231, 240, 248, 261, 268, 276, 284, 309, 318, 318, 325, 327, 327, 329, 333, 361, 369, 376, 380, 383, 386, 390, 392, 426, 428, 444, 446, 448, 451, 498, 501, 504, 505, 518, 525, 542, 552, 560, 562, 572, 575, 590, 591, 657, 657, 700, 702, 724, 735, 784, 790, 907, 907, 1001, 1004, 1030, 1032, 1052, 1063, 1069, 1074, 1092, 1096, 1107, 1116, 1133, 1141, 1263, 1270, 1276, 1279, 1279, 1299, 1305, 1351], "q = (1, 0, 1/2)": [51, 51, 63, 63, 82, 82, 101, 101, 108, 109, 122, 122, 123, 124, 134, 134, 149, 150, 153, 153, 166, 167, 171, 171, 202, 202, 205, 205, 206, 206, 214, 215, 238, 240, 246, 246, 265, 265, 273, 273, 313, 313, 320, 320, 326, 326, 335, 335, 359, 359, 376, 376, 389, 389, 392, 392, 429, 429, 444, 445, 446, 446, 502, 502, 509, 509, 515, 515, 542, 542, 556, 556, 575, 575, 590, 590, 658, 659, 703, 703, 730, 730, 786, 786, 907, 907, 1005, 1005, 1024, 1024, 1064, 1064, 1078, 1078, 1098, 1098, 1109, 1109, 1131, 1132, 1263, 1263, 1271, 1271, 1287, 1287, 1336, 1336], "q = (1/2, 1/2, 0)": [54, 59, 60, 76, 76, 80, 83, 84, 90, 102, 115, 118, 122, 124, 139, 141, 143, 149, 156, 161, 166, 170, 175, 182, 189, 192, 199, 201, 211, 211, 220, 221, 232, 232, 241, 243, 266, 269, 276, 280, 308, 311, 321, 322, 324, 330, 332, 337, 362, 364, 376, 382, 388, 389, 390, 398, 425, 428, 443, 446, 446, 452, 491, 496, 504, 509, 516, 517, 549, 558, 562, 563, 570, 577, 589, 590, 652, 662, 696, 702, 721, 739, 786, 792, 907, 907, 994, 997, 1026, 1042, 1056, 1062, 1065, 1080, 1092, 1103, 1107, 1126, 1131, 1143, 1265, 1266, 1269, 1270, 1290, 1294, 1305, 1348]}, "dispersion_cm-1": {"(ζ, 0, 0)": {"ζ = 0": [0, 0, 0, 52, 62, 78, 79, 80, 94, 112, 114, 117, 120, 136, 140, 141, 148, "…", 1271, 1279, 1293, 1312, 1322], "ζ = 1/2*": [31, 42, 56, 57, 71, 80, 85, 89, 93, 97, 104, 114, 130, 137, 140, "…", 1279, 1281, 1287, 1297, 1350], "ζ = 1": [28, 65, 68, 84, 85, 86, 88, 89, 94, 97, 113, 113, 122, 134, 136, "…", 1277, 1277, 1287, 1300, 1364]}, "(0, ζ, 0)": {"ζ = 0": [0, 0, 0, 52, 62, 76, 80, 80, 94, 112, 114, 119, 120, 136, 136, 141, 144, "…", 1276, 1277, 1293, 1322, 1346], "ζ = 1/2*": [55, 60, 65, 74, 76, 78, 86, 93, 94, 109, 113, 116, 127, 128, 132, "…", 1271, 1280, 1295, 1309, 1353], "ζ = 1": [28, 65, 68, 84, 85, 86, 88, 89, 94, 97, 113, 113, 122, 134, 136, "…", 1277, 1277, 1287, 1300, 1364]}, "(0, 0, ζ)": {"ζ = 0": [0, 0, 0, 52, 62, 78, 79, 80, 94, 112, 114, 117, 120, 136, 140, 141, 144, "…", 1271, 1293, 1312, 1322, 1332], "ζ = 1/4*": [27, 38, 42, 57, 59, 78, 78, 86, 92, 99, 110, 119, 125, 130, 140, "…", 1272, 1293, 1305, 1327, 1332], "ζ = 1/2": [49, 50, 57, 57, 65, 66, 88, 88, 96, 96, 107, 107, 129, 130, 140, 141, "…", 1265, 1265, 1273, 1273, 1297, 1297, 1332, 1332]}}, "density_of_states": {"bin_width_cm-1": 100, "percent_of_modes": [9, 16, 12, 15, 7, 11, 2, 5, 0, 3, 8, 4, 6, 2]}, "mean_frequency_cm-1": 512, "mean_frequency_by_element_cm-1": {"Mn": 191, "P": 640, "O": 522}, "debye_temperature_of_the_mean_frequency_K": 981, "widest_gap_cm-1": 110, "branch_groups": [{"branches": 56, "range_cm-1": [0, 401], "kinetic_energy_percent": {"O": 66, "Mn": 21, "P": 13}}, {"branches": 2, "range_cm-1": [424, 434], "kinetic_energy_percent": {"O": 91}}, {"branches": 4, "range_cm-1": [441, 454], "kinetic_energy_percent": {"O": 57, "P": 41}}, {"branches": 12, "range_cm-1": [487, 579], "kinetic_energy_percent": {"O": 74, "P": 25}}, {"branches": 2, "range_cm-1": [585, 593], "kinetic_energy_percent": {"O": 83, "P": 16}}, {"branches": 2, "range_cm-1": [650, 667], "kinetic_energy_percent": {"O": 52, "P": 47}}, {"branches": 2, "range_cm-1": [696, 709], "kinetic_energy_percent": {"P": 63, "O": 37}}, {"branches": 2, "range_cm-1": [720, 745], "kinetic_energy_percent": {"P": 50, "O": 50}}, {"branches": 2, "range_cm-1": [772, 800], "kinetic_energy_percent": {"P": 73, "O": 27}}, {"branches": 2, "range_cm-1": [906, 908], "kinetic_energy_percent": {"O": 88, "P": 12}}, {"branches": 14, "range_cm-1": [988, 1149], "kinetic_energy_percent": {"O": 77, "P": 23}}, {"branches": 8, "range_cm-1": [1259, 1364], "kinetic_energy_percent": {"O": 59, "P": 41}}], "zero_point_energy_meV_per_atom": 95.1, "vibrational_free_energy_meV_per_atom": {"50 K": 95, "100 K": 93, "200 K": 85, "298 K": 71, "600 K": -4, "1000 K": -153}, "vibrational_entropy_J_per_K_mol_atoms": {"50 K": 1.4, "100 K": 4.5, "200 K": 11.2, "298 K": 16.8, "600 K": 30.0, "1000 K": 41.4}, "isochoric_heat_capacity_J_per_K_mol_atoms": {"50 K": 2.7, "100 K": 6.8, "200 K": 12.5, "298 K": 16.0, "600 K": 21.2, "1000 K": 23.4}, "isochoric_specific_heat_at_298_K_J_per_g_K": 0.676, "mean_on_site_force_constant_N_per_m": {"Mn": 144, "P": 1033, "O": 388}, "rms_displacement_along_one_axis_at_298_K_Å": {"Mn": 0.094, "P": 0.089, "O": 0.125}, "rms_displacement_along_one_axis_at_0_K_Å": {"Mn": 0.045, "P": 0.043, "O": 0.063}, "rms_displacement_by_axis_at_298_K_Å": {"Mn": {"a": 0.097, "b": 0.088, "c": 0.103}, "P": {"a": 0.091, "b": 0.083, "c": 0.101}, "O": {"a": 0.119, "b": 0.127, "c": 0.126}}}, "structure": {"cell": {"a": 12.113, "b": 8.47, "c": 10.245, "beta": 119.44}, "sites": [["Mn", "4c", 0.25, 0.25, 0], ["Mn", "4e", 0, 0.5442, 0.25], ["P", "8f", 0.0091, 0.2335, 0.4782], ["P", "8f", 0.1938, 0.0069, 0.6943], ["O", "8f", 0.0343, 0.372, 0.4104], ["O", "8f", 0.0455, 0.257, 0.9189], ["O", "8f", 0.0792, 0.1128, 0.1525], ["O", "8f", 0.1378, 0.1354, 0.563], ["O", "8f", 0.2045, 0.423, 0.8229], ["O", "8f", 0.2282, 0.0775, 0.8406]], "relaxed_in": "r²SCAN+U (U = 1.7 eV on Mn)", "starting_structure": "a measured one from the Crystallography Open Database"}, "ground_state": {"method": "r²SCAN+U", "program": "dft", "energy_above_hull_meV_per_atom": 0, "magnetic_order": "ferrimagnetic", "kind_of_order_is_decided_in_this_method": false}, "notes_on_the_results": {"notes": ["The zone's boundary is listed only where a wave doubles the cell. The softest mode there has 80% of its kinetic energy on O and 17% on Mn. O moves furthest.", "The remaining notes are on the crystal's structure and ground state.", "The magnetic order is undecided, since the lowest states are too close to rank with confidence.", "The gap depends on the order: in r²SCAN+U and on the same k-points, another state, with opposed spins and no net moment, has a gap that is 0.14 eV wider."]}, "run_times": {"this_property": ["r²SCAN+U single point, 502 runs (spin-polarised): from 21 s (36 atoms, 32 k-points) to 2.7 min (72 atoms, 16 k-points) on 16 vCPUs (AMD EPYC), summing to 9.0 h.", "PBEsol+U single point, 2 runs (36 atoms, spin-polarised): 10 s (18 k-points) and 38 s (100 k-points) on 16 vCPUs (AMD EPYC).", "PBEsol+U relaxation (36 atoms, 18 k-points, spin-polarised, 7 steps): 19 s on 16 vCPUs (AMD EPYC).", "PBEsol+U single point with band energies, 2 runs (36 atoms, 100 k-points, spin-polarised): 40 s (bands at 29 k-points) and 67 s (bands at 107 k-points) on 16 vCPUs (AMD EPYC).", "PBEsol+U DFPT permittivity and Born charges with their ground state (36 atoms, 18 k-points, spin-polarised): 54 s on one H100 GPU.", "phonopy, phonon spectrum and thermal properties from given force constants (36 atoms): 27 s on 4 vCPUs (AMD EPYC).", "phonopy, phonon density of states from given force constants (36 atoms): 11 s on 4 vCPUs (AMD EPYC).", "phonopy, phonon dispersion from given force constants (36 atoms): 3 s on 4 vCPUs (AMD EPYC).", "Together these used 144 vCPU-hours and 54 s of an H100."]}}